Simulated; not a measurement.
{"formula": "Ge2As2Te5", "space_group": "P-3m1", "property": "relaxed structure and formation energy", "method": {"name": "r²SCAN+rVV10", "program": "dft", "known_error": "On layered crystals in our tests, it missed measured formation enthalpies by 0.08 eV per atom and volumes by 1.9% on average. Its competing phases and elements may have used one too. Put on one zero, their energies agreed within 0.13 meV per atom in nine of ten, but about one magnetic run in fifty ended in another state."}, "notes": ["A learned potential took the relaxation's first steps, and DFT finished it. No distortion of lower symmetry was looked for, except any that an order of spins or orbitals brings, so the crystal may be unstable against one.", "The values with spin–orbit coupling rest on a further run, with no atom moved. All the others leave it out.", "The hull is built from a list of measured and predicted phases of these elements, in the same method. Most of those were relaxed by a learned potential and then loosely by DFT, which in a few left the potential's cell as it was.", "A label such as Te1 counts that element's sites, in the structure's order.", "The formation energy is relative to diamond Ge, grey As and trigonal Te.", "Our list of phases has no other structure of this formula, so none was compared.", "Its two gaps alone don't show whether spin–orbit coupling has inverted the bands.", "With spin–orbit coupling a gap in r²SCAN+rVV10 is usually too narrow, unless the bands are inverted, so it needn't be nearer the real one than the gap without."], "caution": "Some of these results are doubtful; see the notes after them.", "values": {"formation_energy_eV_per_atom": -0.005, "energy_above_hull_meV_per_atom": 30, "cohesive_energy_eV_per_atom": 2.98, "band_gap_eV": 0.27, "gap_is_direct": false, "least_direct_gap_eV": 0.39, "density_g_per_cm3": 6.31, "volume_Å3_per_atom": 27.29, "magnetic_order": "none", "formation_energy_with_spin_orbit_eV_per_atom": 0.0, "band_gap_with_spin_orbit_eV": 0.16, "least_direct_gap_with_spin_orbit_eV": 0.21, "dimensions_of_bonding": 2, "is_polar": false, "nearest_neighbours_Å": {"As–Te": 2.83, "Ge–Te": 2.93}, "neighbours": {"Ge": "6 Te (3 at 2.93 and 3 at 2.96 Å) [GeTe₆ octahedron]", "As": "6 Te (3 at 2.83 and 3 at 3.01 Å)", "Te1": "6 Ge at 2.96 Å", "Te2": "3 As at 2.83 Å", "Te3": "3 Ge at 2.93 Å and 3 As at 3.01 Å"}, "lowest_mixture_of_other_formulas": [{"formula": "Te", "share_of_atoms": 0.444}, {"formula": "GeAs2", "space_group": "Pbam", "share_of_atoms": 0.333, "formation_energy_eV_per_atom": -0.059, "structure_is_from": "the Materials Project"}, {"formula": "GeTe", "space_group": "R-3m", "share_of_atoms": 0.222, "formation_energy_eV_per_atom": -0.069, "structure_is_from": "Alexandria"}], "energy_above_that_mixture_meV_per_atom": 30}, "measured": ["Measured: density 6.3 g/cm³ (trigonal, X-ray density)."], "structure": {"cell": {"a": 4.117, "c": 16.731}, "sites": [["Ge", "2d", "1/3", "2/3", 0.1054], ["As", "2c", 0, 0, 0.3182], ["Te", "1a", 0, 0, 0], ["Te", "2d", "1/3", "2/3", 0.4103], ["Te", "2d", "1/3", "2/3", 0.7925]], "relaxed_in": "r²SCAN+rVV10", "before_relaxation": {"source": "a calculated one from the Materials Project", "space_group": "P-3m1", "cell": {"a": 4.136, "c": 16.951}, "sites": [["Ge", "2d", "1/3", "2/3", 0.105], ["As", "2c", 0, 0, 0.3166], ["Te", "1a", 0, 0, 0], ["Te", "2d", "1/3", "2/3", 0.4068], ["Te", "2d", "1/3", "2/3", 0.7934]]}}, "notes_on_the_results": {"notes": ["With a gap as narrow as this crystal's, r²SCAN+rVV10 can put the wrong valley lowest, as it does in Ge.", "Through their 3 As, Te2 and Te3 each share edges with 3 Te, and corners with 9 Te (Te–As–Te 86 to 175°). That count leaves out Ge.", "The strongest bonds, judged by their lengths, form layers, and the shortest contact between those is Te–Te at 3.83 Å.", "The relaxed crystal is itself among the listed phases, one from the Materials Project, and the Materials Project or the COD lists a sample in its space group.", "No moments survive from a start with parallel spins.", "The band gap is indirect, from a point near k = (0, 0.2, 0.16) to a point near k = (0.05, 0.05, 0). At their nearest, the two edges' k-points lie 0.24 Å⁻¹ apart. The least direct gap lies at a point near k = (0.05, 0.05, 0). Here k is in the reciprocal axes of the conventional cell.", "In r²SCAN+rVV10, a gap as narrow as this crystal's is often half the real one, or less."]}, "run_times": {"relaxation_and_ground_state": ["r²SCAN+rVV10 single point, 2 runs (9 atoms): 8 s (36 k-points, spin-polarised) and 8 s (72 k-points) on 4 vCPUs (AMD EPYC).", "r²SCAN+rVV10 relaxation, 2 runs (9 atoms): 10 s (98 k-points, 7 steps) and 10 s (225 k-points, 5 steps) on 16 vCPUs (AMD EPYC).", "r²SCAN+rVV10 single point with band energies, 2 runs (9 atoms, 144 k-points): 9 s (bands at 96 k-points) and 9 s (bands at 101 k-points) on 16 vCPUs (AMD EPYC).", "r²SCAN+rVV10 single point with band energies, 2 runs (9 atoms, 144 k-points, bands at 36 k-points): 13 to 14 s each on 4 vCPUs (AMD EPYC).", "r²SCAN+rVV10+SOC single point with band energies, 2 runs (9 atoms, 72 k-points): 11 s (bands at 10 k-points) and 12 s (with a search for the band edges over many further k-points) on 16 vCPUs (AMD EPYC).", "Together these used 19 vCPU-minutes."]}}